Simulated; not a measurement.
{"formula": "PrPtSi", "space_group": "I4_1md", "property": "relaxed structure and formation energy", "method": {"name": "r²SCAN", "program": "our DFT code", "known_error": "On compounds of trivalent lanthanides with 4f in the core in our tests, it missed measured volumes by 1.5% and five formation enthalpies by 0.1 eV per atom on average. Its competing phases and elements may have used one too. Put on one zero, their energies agreed within 0.13 meV per atom in nine of ten, but about one magnetic run in fifty ended in another state."}, "notes": ["A learned potential took the relaxation's first steps, and DFT finished it. No distortion of lower symmetry was looked for, except any that an order of spins or orbitals brings, so the crystal may be unstable against one.", "The values with spin–orbit coupling rest on a further run, with no atom moved. All the others leave it out. In our tests on six compounds, our DFT code and VASP differed by 0.01 eV per atom on average in the coupling's effect on the formation energy. The coupling's change in the states at the Fermi level is from a coarse mesh of k-points, which in our tests left it up to 0.06 per eV per atom off.", "The hull is built from a list of measured and predicted phases of these elements, in the same method. Most of those were relaxed by a learned potential and then loosely by DFT, which in a few left the potential's cell as it was.", "The states at the Fermi level are averaged over about 0.1 eV.", "The formation energy is relative to double hcp Pr, fcc Pt and diamond Si.", "Pr is calculated as trivalent, with its 4f electrons held in the core, so their moment and levels are left out. Its PAW file is pslibrary's, regenerated with an added f projector that was set by agreement with VASP.", "Holding 4f in the core leaves false steps in formation energy from one lanthanide to the next. The energy above the hull mostly cancels these steps. A frozen 4f shell overstates the lanthanides' contraction. In our r²SCAN tests against measured cells, insulators' volumes were typically 2% too large with Pr or Nd and 1 to 2% too small with Dy to Tm, against 0.5% too large with Y, La or Lu.", "Its values with spin–orbit coupling are our DFT code's without it, plus the changes that VASP finds in r²SCAN, since our DFT code can't add it with our PAW files that hold 4f electrons in the core."], "values": {"formation_energy_eV_per_atom": -1.22, "energy_above_hull_meV_per_atom": 0, "band_gap_eV": 0.0, "states_at_fermi_level_per_eV_per_atom": 0.67, "unenhanced_sommerfeld_coefficient_mJ_per_K2_per_mol_of_atoms": 1.57, "density_g_per_cm3": 9.3, "volume_Å3_per_atom": 21.67, "magnetic_order_without_4f_moments": "none", "formation_energy_with_spin_orbit_eV_per_atom": -1.205, "band_gap_with_spin_orbit_eV": 0.0, "states_at_fermi_level_with_spin_orbit_per_eV_per_atom": 0.65, "dimensions_of_bonding": 3, "is_polar": true, "nearest_neighbours_Å": {"Pt–Si": 2.43, "Pr–Pt": 3.16}, "neighbours": {"Pr": "6 Pt (2 at 3.16 and 4 at 3.26 Å) and 6 Si (4 at 3.22 and 2 at 3.24 Å)", "Pt": "3 Si at 2.43 Å and 6 Pr (2 at 3.16 and 4 at 3.26 Å)", "Si": "3 Pt at 2.43 Å and 6 Pr (4 at 3.22 and 2 at 3.24 Å)"}, "lowest_mixture_of_other_formulas": [{"formula": "Pr3Pt4Si4", "space_group": "Immm", "share_of_atoms": 0.458, "formation_energy_eV_per_atom": -1.183, "structure_is_from": "Alexandria"}, {"formula": "Pr3Pt2Si4", "space_group": "C2/m", "share_of_atoms": 0.375, "formation_energy_eV_per_atom": -1.109, "structure_is_from": "Alexandria"}, {"formula": "PrPt", "space_group": "Pnma", "share_of_atoms": 0.167, "formation_energy_eV_per_atom": -1.211, "structure_is_from": "the Materials Project"}], "energy_above_that_mixture_meV_per_atom": -60}, "structure": {"cell": {"a": 4.241, "c": 14.456}, "sites": [["Pr", "4a", 0, 0, 0], ["Pt", "4a", 0, 0, 0.4123], ["Si", "4a", 0, 0, 0.5807]], "relaxed_in": "r²SCAN", "before_relaxation": {"source": "a calculated one from the Materials Project", "space_group": "I4_1md", "cell": {"a": 4.237, "c": 14.479}, "sites": [["Pr", "4a", 0, 0, 0], ["Pt", "4a", 0, 0, 0.4121], ["Si", "4a", 0, 0, 0.5804]]}}, "notes_on_the_results": {"notes": ["Learned potentials relaxed some other structures of this formula and put them higher, and DFT didn't calculate them, so one may still be lower. The nearest are in space groups Pnma, P2_1/c and Pmmn, and are estimated to lie about 15, 25 and 45 meV per atom higher.", "The relaxed crystal is itself among the listed phases, one from the Materials Project, and the Materials Project or the COD lists a sample in its space group.", "No lower state came from starting with parallel or opposed spins."]}, "run_times": {"relaxation_and_ground_state": ["The learned potential PET-OMat, first guess at the structure, which DFT may not use (6 atoms): 8 s on 4 vCPUs (AMD EPYC).", "Our DFT code, r²SCAN single point, 8 runs (6 atoms): from 7 s (243 k-points, light settings) to 16 s (243 k-points, spin-polarised, light settings) on 4 vCPUs (AMD EPYC), summing to 87 s.", "Our DFT code, r²SCAN single point, 2 runs (spin-polarised, light settings): 14 s (12 atoms, 144 k-points) and 33 s (24 atoms, 72 k-points) on 16 vCPUs (AMD EPYC).", "Our DFT code, r²SCAN relaxation (6 atoms, 288 k-points, 5 steps): 18 s on 4 vCPUs (AMD EPYC).", "Our DFT code, r²SCAN single point with band energies (6 atoms, 400 k-points, bands at 172 k-points): 25 s on 4 vCPUs (AMD EPYC)."]}}